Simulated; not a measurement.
{"formula": "Sb3O7F", "space_group": "Cmmm", "property": "elastic stiffness", "method": {"name": "r²SCAN, from the stresses under strains of about 2% with the atoms relaxed, at 0 K", "program": "dft", "known_error": "In our tests of r²SCAN on semiconductors and insulators without moments, the bulk modulus was typically 6% from the measured one (167 crystals), and the shear modulus 4%, mostly too high (57). The strained cells have tetrahedra with Blöchl's correction."}, "notes": ["The constants are the independent ones, in Voigt's notation, with x along a and y in the plane of a and b.", "The first three moduli are a polycrystal's, as Hill's means of Reuss's and Voigt's bounds, and they give the sound speeds and the Debye temperature. The hydrostatic bulk modulus is a single crystal's, in the limit of zero pressure. The minimum conductivity is Cahill's estimate of what vibrations alone would carry in the same solid fully disordered, at high temperature, and isn't the crystal's.", "An elastically stable crystal can still have unstable vibrations.", "The values leave out spin–orbit coupling."], "caution": "The crystal's structure or ground state is in some doubt; see the notes after the results.", "values": {"bulk_modulus_GPa": 212, "shear_modulus_GPa": 121, "young_modulus_GPa": 306, "poisson_ratio": 0.26, "elastically_stable": true, "elastic_constants_GPa": {"C11": 389, "C12": 153, "C13": 40.6, "C22": 422, "C23": 12.8, "C33": 694, "C44": 74.3, "C55": 77.9, "C66": 102}, "density_g_per_cm3": 6.3, "hydrostatic_bulk_modulus_GPa": 210, "bulk_modulus_bounds_GPa": [210, 213], "shear_modulus_bounds_GPa": [105, 137], "universal_anisotropy_index": 1.5, "bulk_over_shear_modulus": 1.74, "young_moduli_along_x_y_z_GPa": [332, 362, 690], "linear_compressibilities_along_x_y_z_per_TPa": [1.77, 1.69, 1.31], "longitudinal_sound_speed_km_per_s": 7.7, "transverse_sound_speed_km_per_s": 4.39, "mean_sound_speed_km_per_s": 4.88, "debye_temperature_K": 636, "minimum_lattice_thermal_conductivity_W_per_m_K": 1.8}, "structure": {"cell": {"a": 6.398, "b": 10.831, "c": 3.777}, "sites": [["Sb", "2a", 0, 0, 0], ["Sb", "4i", 0, 0.3041, 0], ["O", "2d", 0, 0, 0.5], ["O", "4j", 0, 0.3184, 0.5], ["O", "8p", 0.1907, 0.1465, 0], ["F", "2b", 0.5, 0, 0]], "relaxed_in": "r²SCAN", "starting_structure": "a calculated one from the Materials Project"}, "ground_state": {"method": "r²SCAN", "program": "dft", "energy_above_hull_meV_per_atom": 39, "magnetic_order": "none"}, "notes_on_the_results": {"notes": ["The remaining notes are on the crystal's structure and ground state.", "In r²SCAN, a gap as narrow as this crystal's is often half the real one, or less."]}, "run_times": {"this_property": ["r²SCAN relaxation in a fixed cell for the elastic constants, 6 runs (11 atoms, 2,178 k-points): from 27 s (5 steps) to 42 s (6 steps) on 16 vCPUs (AMD EPYC), summing to 3.2 min."]}}